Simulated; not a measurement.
{"formula": "BiSn2Cl7", "space_group": "C2/c", "property": "orbital make-up of the electronic states", "method": {"name": "r²SCAN+rVV10, with Löwdin's projections of the states", "program": "our DFT code", "known_error": "In our tests on 61 crystals, our DFT code and VASP agreed within 0.05 eV on a centre and 1 point on a share nine times in ten, but another choice of orbitals often changes a share by 10 to 60% of itself, and typically moves a centre by 0.1 eV, or by 0.3 for an early metal's d and 0.7 for a metal's p."}, "notes": ["Our DFT code projects the states on free atoms' orbitals, made orthogonal by Löwdin's method, and our own script averages over energy, so counts and shares are approximate.", "A shell's centre is the mean energy of the middle 80% of its filled states, over all its element's atoms, and its marks are the means around their 10% and 90% points. Its count includes its share of the bonds, so a formally empty shell has one too.", "Energies are from the valence-band top, and states are counted down to −17 eV. A shell may have gaps between its marks, so its centre is a mean and needn't be a level. Weight in a distant band can pull a mark far out, and the centre too.", "The shares of the highest filled and the lowest empty state are means over any states that are degenerate with them. Those within 0.3 eV can differ, since a flatter band nearby can outweigh that state.", "The rest of the states lies in shells that aren't named, such as most elements' outer s, or in no orbital, as between the atoms.", "These states are calculated without spin–orbit coupling, which would split Bi 6p and Sn 5p.", "The remaining notes are on the crystal's structure and ground state.", "Without spin–orbit coupling, the gap in r²SCAN+rVV10 of a compound of Pb, Bi or Po can be far wider than the real one, as it is in PbTe and Bi₂Te₃.", "With spin–orbit coupling a gap in r²SCAN+rVV10 is usually too narrow, so it needn't be nearer the real one than the gap without."], "caution": "The crystal's structure or ground state is in some doubt; see the notes after the results.", "structure": {"cell": {"a": 15.834, "b": 9.019, "c": 10.955, "beta": 134.44}, "sites": [["Bi", "4e", 0, 0.2793, 0.25], ["Sn", "8f", 0.1252, 0.1965, 0.6982], ["Cl", "4e", 0, 0.6597, 0.25], ["Cl", "8f", 0.1589, 0.0871, 0.4746], ["Cl", "8f", 0.0838, 0.184, 0.1129], ["Cl", "8f", 0.1363, 0.4336, 0.5902]], "relaxed_in": "r²SCAN+rVV10", "starting_structure": "a calculated one from the Alexandria database"}, "values": {"filled_shells": {"Bi 6s": {"electrons_per_atom": 2.0, "centre_eV": -9.6, "lower_mark_eV": -13.1, "upper_mark_eV": -3.7}, "Bi 6p": {"electrons_per_atom": 1.8, "centre_eV": null, "lower_mark_eV": null, "upper_mark_eV": -2.4}, "Sn 5s": {"electrons_per_atom": 1.9, "centre_eV": -4.09, "lower_mark_eV": -7.6, "upper_mark_eV": -0.2}, "Sn 5p": {"electrons_per_atom": 1.4, "centre_eV": null, "lower_mark_eV": null, "upper_mark_eV": -0.4}, "Cl 3p": {"electrons_per_atom": 5.4, "centre_eV": -2.08, "lower_mark_eV": -4.2, "upper_mark_eV": -0.7}}, "shares_within_0.3_eV_of_the_valence_band_top_percent": {"Cl 3p": 62, "Sn 5s": 26, "Sn 5p": 11, "the rest": 1}, "shares_within_0.3_eV_of_the_conduction_band_bottom_percent": {"Bi 6p": 61, "Cl 3p": 20, "Sn 5p": 9, "the rest": 9}, "shares_of_the_highest_filled_state_percent": {"Cl 3p": 55, "Sn 5s": 30, "Sn 5p": 13, "the rest": 1}, "shares_of_the_lowest_empty_state_percent": {"Bi 6p": 62, "Cl 3p": 19, "Sn 5p": 9, "the rest": 10}}, "ground_state": {"method": "r²SCAN+rVV10", "program": "our DFT code", "energy_above_hull_meV_per_atom": 56, "magnetic_order": "none"}, "notes_on_the_results": {"notes": ["Part of Bi 6p lies far down, among the s bands, which pull its lower mark down to −14.6 eV, and can pull its centre too, which comes out at −4.76 eV, so neither is given as a value.", "Part of Sn 5p lies far down, among the s bands, which pull its lower mark down to −14.5 eV, and can pull its centre too, which comes out at −4.09 eV, so neither is given as a value.", "The remaining notes are on the crystal's structure and ground state.", "The crystal's relaxation moved far from the starting structure."]}, "run_times": {"this_property": ["Our DFT code, r²SCAN+rVV10 single point with density of states (20 atoms, 4×4×4 k-mesh, 8×8×8 k-mesh for the density of states): 1.9 min on 16 vCPUs (Intel Xeon)."]}}